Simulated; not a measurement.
{"formula": "CoPS3", "space_group": "C2/m", "property": "sound speeds, the Debye temperature, and rough estimates of the thermal conductivity", "method": {"name": "Christoffel's equation for sound, starting from the crystal as relaxed in PBE+U (U = 3.32 eV on Co)", "program": "dft", "in_general": "The elastic constants, from strained cells in the ground state's own method, give the speeds and the Debye temperature. Cahill's model gives the conductivity of a glass, and Slack's formula a rough one for the crystal, with no scattering calculated and the anharmonicity guessed from Poisson's ratio. In our test on 51 measured crystals, with r²SCAN's elastic constants, Slack's was typically off by a factor of 2.6, either way. The ground state's own program gives the stresses. Our own scripts fit the elastic constants to them, and apply the published formulas."}, "caution": "Some of these results are doubtful; see the notes after them.", "structure": {"cell": {"a": 5.963, "b": 10.343, "c": 7.696, "beta": 105.94}, "sites": [["Co", "4g", 0, 0.1668, 0], ["P", "4i", 0.4473, 0, 0.8523], ["S", "4i", 0.2405, 0, 0.2117], ["S", "8j", 0.2574, 0.1672, 0.7882]], "relaxed_in": "PBE+U (U = 3.32 eV on Co)", "starting_structure": "a calculated one from the Materials Project"}, "values": {"longitudinal_sound_speed_of_a_polycrystal_in_km/s": null, "shear_sound_speed_of_a_polycrystal_in_km/s": null, "Debye_mean_of_the_sound_speeds_in_km/s": null, "highest_sound_speed_in_any_direction_in_km/s": null, "lowest_sound_speed_in_any_direction_in_km/s": null, "acoustic_impedance_of_a_polycrystal_in_MRayl": null, "Debye_temperature_from_the_elastic_constants_in_K": null, "least_lattice_thermal_conductivity_at_300_K_by_Cahill's_model_in_W/(m_K)": null, "lattice_thermal_conductivity_at_300_K_by_Slack's_formula_in_W/(m_K)": null}, "notes_on_the_results": {"notes": ["Sound, from the elastic constants by the DFT code's PBE+U: there are no speeds to give.", "Elastic constants in GPa (atoms relaxed under strains of about 1%, x along a and y in the plane of a and b): C₁₁ = 100, C₁₂ = 29.7, C₁₃ = 0.4, C₂₂ = 101, C₂₃ = 0.5, C₃₃ = 2.0, C₄₄ = 0.3, C₅₅ = 0.5, C₆₆ = 35.4, C₁₅ = 0.0, C₂₅ = −0.1, C₃₅ = 0.1, C₄₆ = −0.1.", "Hill's mean would give a bulk modulus of 15.7 GPa and a shear modulus of 9.8 GPa. Those may be far off, and don't count as results, since the strain ε₄ costs too little to tell whether the crystal is mechanically stable. With a U, this softness can come from the order of the orbitals, which a strain may turn, and needn't hold in the real crystal."], "on_the_method": {"caveats": ["Its layers, chains or molecules are all but unbound in this functional, so its volume probably depends on where the relaxation stopped."]}}, "run_times": {"this_calculation": ["PBE+U relaxation in a fixed cell for the elastic constants, 9 runs (20 atoms, 45 k-points, spin-polarised): from 6 s (1 step) to 49 s (5 steps) on 16 vCPUs, summing to 3.8 min."]}}